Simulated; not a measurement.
{"formula": "GdCu2Sn2", "space_group": "P4/nmm", "property": "electric field gradients and quadrupole couplings", "method": {"name": "r²SCAN", "program": "dft", "known_error": "In our tests on 74 crystals, none a known magnet or with a U, 83 quadrupole couplings lay typically 10% from the measured ones, but small ones can be far off, and in four salts with nearly degenerate d orbitals Fe's Mössbauer splittings were mostly 1.6 to 3 times too large."}, "notes": ["The gradients are for atoms at rest. Vzz is the tensor's principal value of largest size. A coupling is the size of eQVzz/h, for the isotope's tabulated quadrupole moment Q (Stone, IAEA, INDC(NDS)-0833, 2021). A site's number counts its element's sites in the structure's order.", "Spin–orbit coupling is left out, which can move the gradients at and beside Gd and Sn. In our tests it moved some heavy elements' by next to nothing, and Bi's in Bi₂Se₃ by over half.", "The gradient at Gd is less sure than the known error says: in our tests on three metals, Gd's was 0.4 to 1.6 times the measured one.", "The gradients are those of the magnetic state, whose order, uneven filling of the orbitals or slight distortion can give a site a gradient or an asymmetry that the structure's symmetry forbids. Where it makes a site's atoms differ, the largest is given. An NQR line leaves out the hyperfine field of that order, which would split it.", "The remaining notes are on the crystal's structure and ground state.", "A real form can lie above another if it is made at high pressure or temperature. DFT can also misrank two forms, as r²SCAN puts rutile above anatase, and hcp Co above bcc.", "r²SCAN puts grey tin, the reference for Sn, about 0.1 eV per atom too far below white tin, the metal (against the real difference in Mehl et al., arXiv:2010.07168). So a metal's formation energy can be about 0.1 eV too high for each Sn atom, as our fit to measured intermetallics also finds, with a wide scatter. That changes its energy above the hull only where elemental Sn is a competing phase.", "r²SCAN can choose the wrong magnetic order in a metal."], "caution": "Some of these results are doubtful; see the notes after them.", "values": {"sites": {"Gd": {"Vzz_1e21_V_per_m2": 5.29, "asymmetry": 0.0, "isotope": "155Gd", "quadrupole_coupling_size_MHz": 163, "highest_NQR_line_MHz": 81.3}, "Cu1": {"Vzz_1e21_V_per_m2": -0.96, "asymmetry": 0.0, "Vzz_axis": "along c", "isotope": "63Cu", "quadrupole_coupling_size_MHz": 5.1, "highest_NQR_line_MHz": 2.55}, "Cu2": {"Vzz_1e21_V_per_m2": -0.86, "asymmetry": 0.0, "Vzz_axis": "along c (towards a neighbouring Sn)", "isotope": "63Cu", "quadrupole_coupling_size_MHz": 4.58, "highest_NQR_line_MHz": 2.29}, "Sn1": {"Vzz_1e21_V_per_m2": -15.2, "asymmetry": 0.0}, "Sn2": {"Vzz_1e21_V_per_m2": null}}}, "structure": {"origin_choice": 2, "cell": {"a": 4.382, "c": 10.632}, "sites": [["Gd", "2c", 0.25, 0.25, 0.2373], ["Cu", "2a", 0.75, 0.25, 0], ["Cu", "2c", 0.25, 0.25, 0.6376], ["Sn", "2b", 0.75, 0.25, 0.5], ["Sn", "2c", 0.25, 0.25, 0.8717]], "relaxed_in": "r²SCAN", "starting_structure": "a calculated one from the Materials Project"}, "ground_state": {"method": "r²SCAN", "program": "dft", "energy_above_hull_meV_per_atom": 20, "magnetic_order": "antiferromagnetic"}, "notes_on_the_results": {"notes": ["In 10²¹ V/m², Vzz comes out as +0.51 (asymmetry 0.00) at Sn2. That isn't given as a value, since it changes much with the k-points.", "At Cu1, a coarser mesh of k-points changes the gradient by 11%.", "By Löwdin's projections, Cu1's d orbitals hold 9.74 electrons, and dxy + dx²−y² − (dxz + dyz)/2 − dz² is +0.01, with z along the axis of Vzz; Cu2's d orbitals hold 9.74 electrons, and dxy + dx²−y² − (dxz + dyz)/2 − dz² is 0.00, with z along the axis of Vzz. These counts move charge from anions to cations, so they compare only between sites with like neighbours, and to about 0.03 electron. A positive imbalance makes Vzz more positive, but uneven p orbitals, which aren't counted, often outweigh it.", "At Gd and Sn1, a coarser mesh of k-points may change the gradient by up to a quarter, or by 0.04 × 10²¹ V/m² where it is small.", "The remaining notes are on the crystal's structure and ground state.", "Another structure of this formula, one built by analogy with a form of GdCu₂Ge₂, in space group C2/m, lies 18 meV per atom below the crystal."]}, "run_times": {"this_property": ["r²SCAN single point with electric field gradients, 2 runs (10 atoms, spin-polarised): 1.7 min (968 k-points) and 5.0 min (1,960 k-points) on 16 vCPUs (AMD EPYC).", "r²SCAN single point (10 atoms, 432 k-points, spin-polarised): 93 s on 16 vCPUs (AMD EPYC).", "Together these used 2.2 vCPU-hours."]}}